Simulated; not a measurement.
{"formula": "PdSb2O6", "space_group": "P-31m", "property": "electronic permittivity and Born charges", "method": {"name": "HSE06 perturbation theory, with the ions held, on the structure from r²SCAN, in its magnetic order", "program": "dft", "known_error": "In our tests of HSE06 on 15 magnetic insulators, beside four in which it gave no value or didn't finish, the electronic permittivity was typically 6% from the measured one, and no crystal's mean error was much over 10%, except in two compounds of Eu, whose values were 20 and 51% too high, but no tested crystal had a moment on a 4d or 5d metal."}, "notes": ["The indices and the reflectance, at normal incidence, hold well below the gap and above the vibrations, and the polarisability is by Clausius and Mossotti's relation. A single permittivity is a mean over directions, and the single index and the reflectance follow from the mean electronic permittivity. The principal indices are listed lowest first, and the birefringence is their spread.", "Tensors have x along a and y in the plane of a and b, and a Born tensor is that of the atom at its site's listed position, with a row for each direction of the field.", "The structure's stability wasn't tested in HSE06.", "The values leave out spin–orbit coupling.", "The remaining notes are on the crystal's structure and ground state.", "r²SCAN can choose the wrong magnetic order, or give one to a crystal that really has none."], "caution": "The crystal's structure or ground state is in some doubt; see the notes after the results.", "values": {"electronic_permittivity": 4.48, "refractive_index": 2.12, "principal_refractive_indices": [2.052, 2.147, 2.147], "birefringence": 0.095, "reflectance_below_the_gap": 0.128, "electronic_polarisability_Å3_per_formula_unit": 14.2, "electronic_permittivity_tensor": [[4.61, 0, 0], [0, 4.61, 0], [0, 0, 4.21]], "born_charges_e": [{"site": "Pd", "mean": 2.66, "tensor": [[2.6, 0, 0], [0, 2.6, 0], [0, 0, 2.8]]}, {"site": "Sb", "mean": 4.71, "tensor": [[5.18, 0, 0], [0, 5.18, 0], [0, 0, 3.79]]}, {"site": "O", "mean": -2.02, "tensor": [[-1.98, 0, -0.7], [0, -2.34, 0], [-0.72, 0, -1.73]]}]}, "structure": {"cell": {"a": 5.254, "c": 4.631}, "sites": [["Pd", "1a", 0, 0, 0], ["Sb", "2d", "1/3", "2/3", 0.5], ["O", "6k", 0.3616, 0, 0.2691]], "relaxed_in": "r²SCAN", "starting_structure": "a calculated one, made by putting other elements into a structure from the Materials Project or the Crystallography Open Database and relaxing it with the learned potential PET-OMat"}, "ground_state": {"method": "r²SCAN", "program": "dft", "energy_above_hull_meV_per_atom": 15, "magnetic_order": "antiferromagnetic"}, "notes_on_the_results": {"notes": ["The remaining notes are on the crystal's structure and ground state.", "The crystal lies 15 meV per atom above another structure of this formula, one built by analogy with a form of NiSb₂O₆, in space group P4_2/mnm.", "Without a U, the gap in r²SCAN of a compound with moments on an open d shell can be several times too narrow."]}, "run_times": {"this_property": ["HSE06 single point (18 atoms, 32 k-points, spin-polarised): 30 s on 16 vCPUs (Intel Xeon).", "HSE06 DFPT permittivity and Born charges with their ground state (18 atoms, 32 k-points, further k-points of its own for the field's response, spin-polarised): 4.0 min on 32 vCPUs (Intel Xeon).", "Together these used 2.3 vCPU-hours."]}}